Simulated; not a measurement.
{"formula": "CuNb2O6", "space_group": "P2_1/c", "property": "orbital make-up of the electronic states", "method": {"name": "r²SCAN, with Löwdin's projections of the states", "program": "our DFT code", "known_error": "In our tests on 61 crystals, our DFT code and VASP agreed within 0.05 eV on a centre and 1 point on a share nine times in ten, but another choice of orbitals often changes a share by 10 to 60% of itself, and typically moves a centre by 0.1 eV, or by 0.3 for an early metal's d and 0.7 for a metal's p."}, "notes": ["Our DFT code projects the states on free atoms' orbitals, made orthogonal by Löwdin's method, and our own script averages over energy, so counts and shares are approximate.", "A shell's centre is the mean energy of the middle 80% of its filled states, over all its element's atoms, and its marks are the means around their 10% and 90% points. Its count includes its share of the bonds, so a formally empty shell has one too.", "What a shell has below the lowest energy that is counted, as in the 2s bands of N, O and F, is left out, so its count can be short.", "Energies are from the valence-band top, and states are counted down to −12 eV. A shell may have gaps between its marks, so its centre is a mean and needn't be a level. Weight in a distant band can pull a mark far out, and the centre too.", "The shares of the highest filled and the lowest empty state are means over any states that are degenerate with them. Those within 0.3 eV can differ, since a flatter band nearby can outweigh that state.", "The rest of the states lies in shells that aren't named, such as most elements' outer s, or in no orbital, as between the atoms. Most metals' empty p shells aren't projected on, so their neighbours' counts and shares take in part of that weight.", "The remaining notes are on the crystal's structure and ground state.", "r²SCAN can choose the wrong magnetic order, or give one to a crystal that really has none."], "caution": "The crystal's structure or ground state is in some doubt; see the notes after the results.", "values": {"filled_shells": {"Cu 3d": {"electrons_per_atom": 9.2, "centre_eV": -2.03, "lower_mark_eV": -4.7, "upper_mark_eV": -0.5}, "Nb 4d": {"electrons_per_atom": 2.5, "centre_eV": -4.44, "lower_mark_eV": -6.0, "upper_mark_eV": -1.9}, "O 2p": {"electrons_per_atom": 4.9, "centre_eV": -3.32, "lower_mark_eV": -5.6, "upper_mark_eV": -1.3}}, "shares_within_0.3_eV_of_the_valence_band_top_percent": {"Cu 3d": 64, "O 2p": 27, "Nb 4d": 5, "the rest": 4}, "shares_within_0.3_eV_of_the_conduction_band_bottom_percent": {"Cu 3d": 59, "O 2p": 21, "Nb 4d": 13, "the rest": 6}, "shares_of_the_highest_filled_state_percent": {"Cu 3d": 60, "O 2p": 32, "Nb 4d": 5, "the rest": 3}, "shares_of_the_lowest_empty_state_percent": {"Cu 3d": 64, "O 2p": 17, "Nb 4d": 12, "the rest": 8}}, "structure": {"cell": {"a": 4.999, "b": 14.221, "c": 5.786, "beta": 92.35}, "sites": [["Cu", "4e", 0.2497, 0.0023, 0.1537], ["Nb", "4e", 0.2372, 0.6584, 0.2084], ["Nb", "4e", 0.2707, 0.1623, 0.6517], ["O", "4e", 0.0511, 0.5987, 0.9321], ["O", "4e", 0.073, 0.5773, 0.4068], ["O", "4e", 0.0978, 0.246, 0.3452], ["O", "4e", 0.4012, 0.7449, 0.9133], ["O", "4e", 0.4443, 0.0789, 0.8397], ["O", "4e", 0.4363, 0.0967, 0.3562]], "relaxed_in": "r²SCAN", "starting_structure": "a measured one from the Crystallography Open Database"}, "ground_state": {"method": "r²SCAN", "program": "our DFT code", "energy_above_hull_meV_per_atom": 2, "magnetic_order": "antiferromagnetic"}, "notes_on_the_results": {"notes": ["The remaining notes are on the crystal's structure and ground state.", "Without a U, the gap in r²SCAN of a compound with moments on an open d shell can be several times too narrow."]}, "run_times": {"this_property": ["Our DFT code, r²SCAN single point with density of states (72 atoms, 45 k-points, 240-point k-mesh for the density of states, spin-polarised): 12 min on 16 vCPUs (AMD EPYC)."]}}